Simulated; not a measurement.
{"formula": "VPd9Au2", "space_group": "P4/mmm", "property": "a calculation that gave no result", "of": {"calculation": "a Mössbauer calculation", "settings": {"element": "Au"}}, "method": {"name": "a Mössbauer calculation, for the crystal as relaxed in r²SCAN", "program": "dft"}, "notes": ["The remaining notes are on the crystal's structure and ground state.", "r²SCAN can give a metal moments that are too large, or that the real one lacks, and can choose the wrong order."], "structure": {"cell": {"a": 3.926, "c": 11.829}, "sites": [["V", "1a", 0, 0, 0], ["Pd", "1c", 0.5, 0.5, 0], ["Pd", "2e", 0, 0.5, 0.5], ["Pd", "2h", 0.5, 0.5, 0.3273], ["Pd", "4i", 0, 0.5, 0.1568], ["Au", "2g", 0, 0, 0.3309]], "relaxed_in": "r²SCAN", "starting_structure": "a calculated one from the Alexandria database"}, "ground_state": {"method": "r²SCAN", "program": "dft", "energy_above_hull_meV_per_atom": 14, "magnetic_order": "antiferromagnetic"}, "notes_on_the_results": {"notes": ["The electrons settled in another state when they were calculated again."]}, "run_times": {"this_calculation": ["r²SCAN single point with electric field gradients, 3 runs (24 atoms, 512 k-points, spin-polarised, 800 eV cutoff): 2.8 to 5.8 min each on 16 vCPUs, summing to 12 min."]}}